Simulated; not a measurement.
{"formula": "PaHf2Se6", "space_group": "C2/m", "property": "orbital make-up of the electronic states", "method": {"name": "r²SCAN+rVV10, with Löwdin's projections of the states", "program": "our DFT code", "known_error": "In our tests on 61 crystals, our DFT code and VASP agreed within 0.05 eV on a centre and 1 point on a share nine times in ten, but another choice of orbitals often changes a share by 10 to 60% of itself, and typically moves a centre by 0.1 eV, or by 0.3 for an early metal's d and 0.7 for a metal's p."}, "notes": ["Our DFT code projects the states on free atoms' orbitals, made orthogonal by Löwdin's method, and our own script averages over energy, so counts and shares are approximate.", "A shell's centre is the mean energy of the middle 80% of its filled states, over all its element's atoms, and its marks are the means around their 10% and 90% points. Its count includes its share of the bonds, so a formally empty shell has one too.", "Energies are from the Fermi level, and states are counted down to −12 eV, or −17 for Pa 6d, Hf 5d and Se 4p. A shell may have gaps between its marks, so its centre is a mean and needn't be a level. Weight in a distant band can pull a mark far out, and the centre too.", "In reality the 5f states of Pa are much changed by spin–orbit coupling and by correlation, which are left out, so their figures are only a rough guide.", "Densities of states are of both spins, and are converged to about 5%, except beside narrow peaks and in dips. Those at the Fermi level are averaged over about 0.1 eV, so beside a steep edge they take in its tail.", "The rest of the states lies in shells that aren't named, such as most elements' outer s, or in no orbital, as between the atoms. Most metals' empty p shells aren't projected on, so their neighbours' counts and shares take in part of that weight.", "The d shell of Pa is wide enough to take in part of the neighbours' states, so its weight in the filled states and at the Fermi level can be too high.", "These states are calculated without spin–orbit coupling, which would split Hf 5d and Se 4p.", "The remaining notes are on the crystal's structure and ground state.", "Few compounds of Pa have been made, so a missing competing phase is likelier than usual.", "A partly filled 5f shell has several states in r²SCAN, and a calculation can end in one that is up to 0.1 eV per atom above the lowest, with another gap and another ranking of the magnetic orders.", "r²SCAN puts the filled 5f levels of protactinium too high and the empty ones too low, which can close a gap, and then makes its magnetic order unreliable.", "r²SCAN+rVV10 can give a metal moments that are too large, or that the real one lacks, and can choose the wrong order."], "caution": "The crystal's structure or ground state is in some doubt; see the notes after the results.", "values": {"filled_shells": {"Pa 6d": {"electrons_per_atom": 2.6, "centre_eV": null, "lower_mark_eV": null, "upper_mark_eV": -2.1}, "Pa 5f": {"electrons_per_atom": 1.7, "centre_eV": -1.69, "lower_mark_eV": -3.6, "upper_mark_eV": -0.3}, "Hf 5d": {"electrons_per_atom": 2.6, "centre_eV": null, "lower_mark_eV": null, "upper_mark_eV": -2.6}, "Se 4p": {"electrons_per_atom": 4.4, "centre_eV": -3.49, "lower_mark_eV": -5.1, "upper_mark_eV": -2.1}}, "states_at_the_fermi_level_per_eV_per_atom": 0.31, "mean_states_per_eV_per_atom_in_ranges_from_the_fermi_level": {"−1.5 to 0 eV": 0.081, "−0.3 to 0 eV": 0.17, "0 to 0.3 eV": 0.56, "0 to 1.5 eV": 1.2}, "shares_at_the_fermi_level_percent": {"Hf 5d": 42, "Pa 5f": 26, "Pa 6d": 13, "Se 4p": 13, "the rest": 5}, "states_at_the_fermi_level_per_eV_per_atom_of_its_element": {"Pa 6d": 0.38, "Pa 5f": 0.73, "Hf 5d": 0.59, "Se 4p": 0.061}}, "structure": {"cell": {"a": 16.809, "b": 3.837, "c": 7.784, "beta": 102.38}, "sites": [["Pa", "2a", 0, 0, 0], ["Hf", "4i", 0.3296, 0, 0.6552], ["Se", "4i", 0.172, 0, 0.1019], ["Se", "4i", 0.168, 0, 0.5842], ["Se", "4i", 0.492, 0, 0.7303]], "relaxed_in": "r²SCAN+rVV10", "starting_structure": "a calculated one from the Alexandria database"}, "ground_state": {"method": "r²SCAN+rVV10", "program": "our DFT code", "energy_above_hull_meV_per_atom": 61, "magnetic_order": "ferromagnetic", "kind_of_order_is_decided_in_this_method": false}, "notes_on_the_results": {"notes": ["Part of Pa 6d lies far down, among the s bands, which pull its lower mark down to −13.6 eV, and can pull its centre too, which comes out at −5.01 eV, so neither is given as a value.", "Part of Hf 5d lies far down, among the s bands, which pull its lower mark down to −11.3 eV, and can pull its centre too, which comes out at −4.42 eV, so neither is given as a value.", "Within 1.5 eV of the Fermi level the density of states, per eV and atom and averaged over about 0.1 eV, is highest (1.78) at +1.05 eV. Unaveraged, it is under 0.002, as in a gap or a very light band, from about −1.43 to −0.53 eV.", "The remaining notes are on the crystal's structure and ground state.", "The ground state's moments on protactinium are the spins alone, without the orbital moments that spin–orbit coupling brings. The real moments on protactinium, and their order, may be quite different, or they may vanish.", "The magnetic order is undecided, since the lowest states are too close to rank with confidence."]}, "run_times": {"this_property": ["Our DFT code, r²SCAN+rVV10 single point with density of states (9 atoms, 500 k-points, 2,916-point k-mesh for the density of states, spin-polarised): 13 min on 16 vCPUs (Intel Xeon)."]}}